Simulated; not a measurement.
{"formula": "Ba(AsF6)F", "space_group": "P-1", "property": "electric field gradients and quadrupole couplings", "method": {"name": "r²SCAN", "program": "dft", "known_error": "In our tests on 74 crystals, 83 quadrupole couplings of various elements lay typically 10% from the measured ones, and within 25% four times in five, though small ones can be far off."}, "notes": ["The gradients are for atoms at rest. Vzz is the tensor's principal value of largest size. A coupling is the size of eQVzz/h, for the isotope's tabulated quadrupole moment Q (Stone, IAEA, INDC(NDS)-0833, 2021). A site's number counts its element's sites in the structure's order.", "The remaining notes are on the crystal's structure and ground state.", "The gap of a halide in r²SCAN is typically 25 to 35% too narrow, by our tests."], "caution": "Some of these results are doubtful; see the notes after them.", "values": {"sites": {"Ba": {"Vzz_1e21_V_per_m2": 12.5, "asymmetry": 0.93, "isotope": "137Ba", "quadrupole_coupling_size_MHz": 71.3, "highest_NQR_line_MHz": 40.5}, "As": {"Vzz_1e21_V_per_m2": -0.38, "asymmetry": 0.13, "Vzz_axis": "at 30° to its shortest bond (to F)", "isotope": "75As", "quadrupole_coupling_size_MHz": 2.84, "highest_NQR_line_MHz": 1.42}, "F1": {"Vzz_1e21_V_per_m2": 19.3, "asymmetry": 0.13}, "F2": {"Vzz_1e21_V_per_m2": 20.4, "asymmetry": 0.04}, "F3": {"Vzz_1e21_V_per_m2": 19.0, "asymmetry": 0.13}, "F4": {"Vzz_1e21_V_per_m2": -1.27, "asymmetry": 0.34}, "F5": {"Vzz_1e21_V_per_m2": 20.3, "asymmetry": 0.03}, "F6": {"Vzz_1e21_V_per_m2": 19.1, "asymmetry": 0.1}, "F7": {"Vzz_1e21_V_per_m2": 20.5, "asymmetry": 0.04}}}, "structure": {"cell": {"a": 4.75, "b": 7.469, "c": 7.633, "alpha": 106.83, "beta": 102.17, "gamma": 90.23}, "sites": [["Ba", "2i", 0.1691, 0.3368, 0.2783], ["As", "2i", 0.3543, 0.1872, 0.7902], ["F", "2i", 0.0882, 0.0642, 0.846], ["F", "2i", 0.1305, 0.1816, 0.5783], ["F", "2i", 0.212, 0.3956, 0.9007], ["F", "2i", 0.2851, 0.5809, 0.5994], ["F", "2i", 0.3776, 0.6884, 0.2565], ["F", "2i", 0.4258, 0.7995, 0.9905], ["F", "2i", 0.4899, 0.977, 0.6895]], "relaxed_in": "r²SCAN", "starting_structure": "a guess, made by putting other elements into another crystal's structure, and relaxing or resizing it with learned potentials"}, "ground_state": {"method": "r²SCAN", "program": "dft", "energy_above_hull_meV_per_atom": 0, "magnetic_order": "none"}, "notes_on_the_results": {"notes": ["By Löwdin's projections, As's p orbital along the axis of Vzz holds 0.57 electrons, and the two across it 0.56 each on average. These counts move charge from anions to cations, so they compare only between sites with like neighbours, and to about 0.03 electron. In our tests an imbalance of under 0.2 electron followed the gradient poorly.", "Where the asymmetry is near 1, Vzz's sign and axis say little."]}, "run_times": {"this_property": ["r²SCAN single point with electric field gradients (18 atoms, 144 k-points): 9 s on 16 vCPUs (AMD EPYC).", "r²SCAN single point (18 atoms, 144 k-points): 16 s on 16 vCPUs (AMD EPYC).", "Together these used 6.7 vCPU-minutes."]}}